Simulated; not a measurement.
{"formula": "Nb9O21(PO4)", "space_group": "I-4", "property": "phonon spectrum", "method": {"name": "harmonic phonons by finite displacements in r²SCAN", "program": "Our DFT code for the forces and phonopy 4.13 for the interpolation, with our own scripts for the force constants and sums", "known_error": "In our tests of r²SCAN, 11 of 136 crystals with a measured structure had an imaginary mode, and in 7 crystals whose lowest mode was at 20i to 73i cm⁻¹, VASP's lay within 9 cm⁻¹ of it."}, "notes": ["The force constants are from frozen waves at 4 distinct wavevectors, on a superlattice that is at least 7 Å across.", "The LO–TO splitting is from Born charges and ε∞ found by perturbation theory in our DFT code with r²SCAN.", "The optical frequencies at Γ are without the shift of the longitudinal modes.", "The zone's boundary is listed only where a wave doubles the cell.", "The dispersion's lines are in the reciprocal axes of the conventional cell, and run from Γ up to the wave that doubles the primitive cell. A point with * is interpolated, which is least sure for the lowest branches, and can make a real mode imaginary. At ζ = 0 the longitudinal modes have their shift for that direction. On a superlattice under 10 Å across, a low mode with * can be off by half or more, as one was in our test of HfVGe. Only the lowest and the highest modes are listed, and … stands for the rest.", "A negative frequency is an imaginary one.", "Wavevectors q are in the reciprocal axes of the conventional cell. After ≡ comes the shortest equivalent one.", "The remaining notes are on the crystal's structure and ground state.", "The gap in r²SCAN is typically 20 to 30% too narrow, by our tests."], "caution": "Some of these results are doubtful; see the notes after them.", "structure": {"cell": {"a": 15.671, "c": 3.823}, "sites": [["Nb", "2a", 0, 0, 0], ["Nb", "8g", 0.1093, 0.2181, -0.0068], ["Nb", "8g", 0.1131, 0.6709, -0.0036], ["P", "2c", 0, 0.5, 0.25], ["O", "2b", 0, 0, 0.5], ["O", "8g", 0.0106, 0.7198, -0.0097], ["O", "8g", 0.0508, 0.4352, 0.469], ["O", "8g", 0.053, 0.116, -0.0023], ["O", "8g", 0.1128, 0.252, 0.4912], ["O", "8g", 0.1554, 0.3553, -0.0095], ["O", "8g", 0.1753, 0.7799, 0.0175]], "relaxed_in": "r²SCAN", "starting_structure": "a measured one from the Crystallography Open Database"}, "values": {"has_imaginary_modes": true, "most_imaginary_frequency_cm-1": -149, "most_imaginary_at": "q = (0, 0, 1) ≡ (1, 0, 0)", "highest_frequency_cm-1": 1114, "optical_frequencies_at_gamma_cm-1": [-149, 71, 76, 76, 87, 88, 88, 96, 102, 117, 122, 122, 128, 128, 129, 147, 148, 156, 161, 161, 179, 179, 187, 187, 187, 209, 209, 214, 214, 223, 227, 232, 240, 240, 243, 244, 246, 254, 254, 264, 269, 269, 272, 273, 273, 274, 275, 281, 284, 287, 287, 296, 300, 300, 320, 322, 322, 337, 337, 357, 365, 365, 369, 378, 406, 442, 442, 443, 443, 452, 459, 461, 464, 464, 475, 475, 477, 487, 497, 584, 589, 589, 603, 603, 611, 611, 659, 659, 663, 683, 775, 775, 799, 927, 945, 945, 950, 1004, 1024, 1040, 1083, 1083], "highest_longitudinal_frequency_at_gamma_cm-1": 1111, "frequencies_at_zone_boundary_cm-1": {"q = (0, 0, 1) ≡ (1, 0, 0)": [-149, 54, 59, 59, 63, 74, 74, 89, 95, 95, 95, 113, 119, 119, 122, 122, 130, 142, 142, 143, 144, 163, 163, 170, 181, 181, 195, 195, 206, 212, 212, 213, 230, 230, 244, 246, 246, 246, 248, 254, 254, 254, 258, 262, 262, 267, 267, 270, 270, 273, 274, 280, 295, 302, 302, 303, 312, 326, 334, 343, 343, 353, 362, 362, 388, 389, 389, 427, 427, 433, 441, 446, 447, 452, 462, 462, 465, 471, 481, 481, 489, 495, 585, 585, 603, 604, 604, 610, 614, 666, 668, 668, 676, 805, 805, 878, 933, 952, 952, 987, 1002, 1024, 1039, 1104, 1104], "q = (1/2, 1/2, 0)": [-149, 46, 49, 60, 60, 62, 76, 83, 84, 104, 106, 110, 110, 119, 120, 121, 129, 137, 140, 145, 149, 163, 174, 175, 176, 186, 187, 198, 207, 207, 219, 223, 223, 227, 231, 238, 242, 250, 253, 254, 254, 259, 259, 265, 269, 269, 271, 272, 272, 276, 276, 287, 288, 294, 301, 302, 318, 321, 324, 339, 346, 352, 352, 372, 380, 386, 390, 417, 428, 436, 446, 446, 452, 456, 460, 468, 469, 475, 481, 485, 494, 501, 584, 586, 596, 602, 604, 611, 617, 663, 665, 671, 678, 760, 822, 901, 942, 947, 949, 987, 1004, 1024, 1040, 1082, 1114], "q = (1/2, 0, 1/2)": [71, 81, 86, 89, 90, 96, 104, 110, 114, 125, 130, 134, 140, 148, 153, 155, 161, 167, 174, 184, 189, 192, 193, 199, 204, 209, 211, 212, 224, 229, 234, 244, 250, 263, 270, 275, 287, 289, 294, 302, 303, 306, 310, 311, 312, 316, 322, 326, 330, 333, 337, 343, 345, 348, 352, 359, 361, 365, 367, 369, 371, 375, 379, 383, 387, 389, 394, 395, 397, 399, 400, 404, 406, 407, 416, 442, 446, 552, 553, 563, 565, 589, 589, 628, 629, 630, 638, 652, 703, 705, 707, 711, 807, 830, 833, 866, 931, 931, 935, 943, 1016, 1021, 1026, 1036, 1037]}, "dispersion_cm-1": {"(ζ, 0, 0)": {"ζ = 0": [-149, 0, 0, 0, 71, 76, 77, 87, 88, 95, 97, 102, 117, 122, 124, 128, 129, "…", 1004, 1024, 1040, 1083, 1111], "ζ = 1/2*": [-149, 35, 48, 57, 61, 69, 74, 80, 86, 98, 106, 110, 113, 120, 123, "…", 1004, 1024, 1039, 1093, 1108], "ζ = 1": [-149, 54, 59, 59, 63, 74, 74, 89, 95, 95, 95, 113, 119, 119, 122, 122, 130, 142, 142, 143, "…", 987, 1002, 1024, 1039, 1104, 1104]}, "(ζ, ζ, 0)": {"ζ = 0": [-149, 0, 0, 0, 71, 76, 77, 87, 88, 95, 97, 102, 117, 122, 124, 128, 129, "…", 1004, 1024, 1040, 1083, 1111], "ζ = 1/4*": [-149, 25, 32, 62, 64, 66, 73, 80, 83, 99, 103, 104, 115, 118, 123, "…", 1004, 1024, 1040, 1082, 1113], "ζ = 1/2": [-149, 46, 49, 60, 60, 62, 76, 83, 84, 104, 106, 110, 110, 119, 120, 121, "…", 1004, 1024, 1040, 1082, 1114]}, "(0, 0, ζ)": {"ζ = 0": [-110, 0, 0, 0, 71, 76, 76, 88, 88, 88, 96, 102, 117, 122, 122, 128, 128, 129, 148, 156, 161, 161, 165, "…", 960, 1004, 1024, 1048, 1083, 1083], "ζ = 1/2*": [72, 72, 90, 90, 98, 98, 101, 112, 120, 120, 121, 133, 143, 148, 148, 160, 166, 166, 175, 179, 188, "…", 939, 1016, 1020, 1027, 1037, 1037], "ζ = 1": [-150, 54, 59, 59, 62, 74, 74, 89, 95, 95, 95, 113, 119, 119, 122, 122, 130, 142, 142, 143, "…", 987, 1002, 1024, 1039, 1104, 1104]}}, "density_of_states": {"bin_width_cm-1": 100, "percent_of_modes": [6, 18, 20, 20, 9, 6, 7, 2, 3, 4, 4, 0], "percent_imaginary": 0.2}, "mean_frequency_cm-1": null, "zero_point_energy_meV_per_atom": null, "vibrational_entropy_J_per_K_mol_atoms": null, "isochoric_heat_capacity_J_per_K_mol_atoms": null}, "ground_state": {"method": "r²SCAN", "program": "our DFT code", "energy_above_hull_meV_per_atom": 0, "magnetic_order": "none"}, "notes_on_the_results": {"notes": ["There are imaginary modes at 3 of the 4 wavevectors that were calculated. The lowest calculated mode is 149i cm⁻¹ at the zone-boundary point q = (0, 0, 1) ≡ (1, 0, 0). It has 76% of its kinetic energy on Nb and 24% on O, and moves the atoms mostly along c. Nb moves furthest. So the crystal would distort at 0 K, unless zero-point motion prevents it. Heat can make such a structure stable, which harmonic phonons can't show.", "The sums over the modes don't count as values, since they need every mode to be real. With every imaginary mode, which is 0.2% of all, taken as a real one of the same size, the sums over the zone give a mean frequency of 393 cm⁻¹, a zero-point energy of 73.1 meV per atom, and at 298 K an entropy of 18.6 and a heat capacity of 18.4 J/(K·mol of atoms). The lowest gap in the spectrum runs from 988 to 997 cm⁻¹."]}, "run_times": {"this_property": ["Our DFT code, r²SCAN single point (35 atoms, 40 k-points): 39 s on 4 vCPUs (AMD EPYC).", "Our DFT code, r²SCAN single point, 241 runs: from 14 s (35 atoms, 40 k-points) to 55 s (70 atoms, 20 k-points) on 16 vCPUs, summing to 2.4 h.", "Our DFT code, r²SCAN DFPT permittivity and Born charges with their ground state (35 atoms, 40 k-points, further k-points of its own for the field's response): 40 s on 16 vCPUs (AMD EPYC).", "phonopy, phonon spectrum and thermal properties from given force constants (35 atoms): 19 s on 4 vCPUs (AMD EPYC).", "phonopy, phonon density of states from given force constants (35 atoms): 8 s on 4 vCPUs (AMD EPYC).", "phonopy, phonon dispersion from given force constants (35 atoms): 2 s on 4 vCPUs (AMD EPYC).", "Together these used 38 vCPU-hours."]}}